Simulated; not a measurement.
{"formula": "Ag3US4", "space_group": "P2/c", "property": "altermagnetism and spin splitting", "method": {"name": "r²SCAN", "program": "dft", "known_error": "Its classing of a given order agreed with a second analysis for all 137 antiferromagnets in our tests, so it is as sure as the calculated order and structure."}, "notes": ["The values leave out spin–orbit coupling.", "The remaining notes are on the crystal's structure and ground state.", "A partly filled 5f shell has several states in r²SCAN, and a calculation can end in one that is up to 0.1 eV per atom above the lowest, with another gap and another ranking of the magnetic orders.", "The moments on uranium are the spins alone, without the orbital moment, which opposes the spin and is usually as large or larger. The real moments on uranium, and their order, may be quite different, or they may vanish.", "r²SCAN puts the filled 5f levels of uranium too high and the empty ones too low, so the real gap may be much wider than r²SCAN's.", "r²SCAN can choose the wrong magnetic order, or give one to a crystal that really has none."], "caution": "The crystal's structure or ground state is in some doubt; see the notes after the results.", "structure": {"cell": {"a": 6.588, "b": 7.761, "c": 6.796, "beta": 110.19}, "sites": [["Ag", "2e", 0, 0.1348, 0.25], ["Ag", "2e", 0, 0.6375, 0.25], ["Ag", "2f", 0.5, 0.3769, 0.25], ["U", "2f", 0.5, 0.8494, 0.25], ["S", "4g", 0.2425, 0.3753, 0.5118], ["S", "4g", 0.2697, 0.1093, 0.0003]], "relaxed_in": "r²SCAN", "starting_structure": "a guess, made by putting other elements into another crystal's structure, and relaxing or resizing it with learned potentials"}, "values": {"is_altermagnet": false, "largest_spin_moment_within_a_sphere_μB": 1.27}, "ground_state": {"method": "r²SCAN", "program": "dft", "energy_above_hull_meV_per_atom": 0, "magnetic_order": "antiferromagnetic"}, "notes_on_the_results": {"notes": ["In the calculated order, spins are opposed in all of the U–U pairs at 4.12 Å. The real crystal's pattern can be another.", "It isn't an altermagnet, since a translation takes one spin's atoms to the other's, which makes the two spins' bands the same at every k-point. None of the orders that were searched is one.", "The remaining notes are on the crystal's structure and ground state.", "The ground state's band edges weren't searched for again with spin–orbit coupling, so its gap with that may be too wide."]}}